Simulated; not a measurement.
{"formula": "Sc6Si2SeS3", "space_group": "C2/m", "property": "plasma frequency and Fermi velocity", "method": {"name": "r²SCAN", "program": "The DFT code and BoltzTraP2 26.3.1", "known_error": "In our tests on 28 metals, its plasma frequencies missed the measured ones by 13% in the median and were mostly too high, most of all in the magnets Fe and FeSn, at 1.7 and 2.6 times the measured."}, "notes": ["BoltzTraP2 interpolated the bands from 614 irreducible k-points. The sums over the Fermi surface are at 300 K, without spin–orbit coupling. The plasma frequency is Drude's, unscreened. All electrons are taken to have one mean free path λ, which isn't calculated. Correlations that make electrons heavier are left out."], "structure": {"cell": {"a": 16.511, "b": 3.763, "c": 7.61, "beta": 103.46}, "sites": [["Sc", "4i", 0.1662, 0, 0.585], ["Sc", "4i", 0.1704, 0, 0.0939], ["Sc", "4i", 0.4948, 0, 0.7364], ["Si", "4i", 0.3322, 0, 0.6635], ["Se", "2a", 0, 0, 0], ["S", "2c", 0, 0, 0.5], ["S", "4i", 0.3363, 0, 0.1627]], "relaxed_in": "r²SCAN", "starting_structure": "a calculated one from the Alexandria database"}, "values": {"plasma_frequency_eV": 3.79, "rms_fermi_velocity_1e5_m_per_s": 5.94, "resistivity_times_mean_free_path_1e-16_ohm_m2": 21.2, "lowest_plasma_frequency_eV": 3.36, "highest_plasma_frequency_eV": 4.01, "resistivity_times_mean_free_path_along_best_axis_1e-16_ohm_m2": 18.7, "resistivity_times_mean_free_path_along_worst_axis_1e-16_ohm_m2": 25.4}, "ground_state": {"method": "r²SCAN", "program": "dft", "energy_above_hull_meV_per_atom": 32, "magnetic_order": "none"}, "notes_on_the_results": {"notes": ["The plasma frequency is 4.01 eV at 6° from a, 3.97 along b and 3.36 at 6° from the normal to the ab plane, with a root mean square of 3.79. On their own k-mesh, these sums have 0.30 states per eV and atom at the Fermi level.", "The resistivity times λ is 18.7 × 10⁻¹⁶ Ω m² along b, 20.4 at 5° from the normal to the bc plane and 25.4 at 5° from c, with a harmonic mean of 21.2."]}, "run_times": {"this_property": ["r²SCAN single point with band energies, 5 runs (12 atoms, 225 k-points): from 8 s (bands at 86 k-points) to 20 s (bands at 614 k-points) on 16 vCPUs (AMD EPYC), summing to 81 s.", "BoltzTraP2, band interpolation and Boltzmann transport, 3 runs (12 atoms, 5 bands): from 4 s (262 irreducible k-points) to 5 s (86 irreducible k-points) on 4 vCPUs (Intel Xeon), summing to 13 s.", "Together these used 22 vCPU-minutes."]}}